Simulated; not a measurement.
{"property": "migration barrier, by several methods", "host": "ZnSe", "host_structure": "zinc-blende", "defect": "interstitial Hf", "charge": 2, "unpaired_electrons": 0, "definition": "The highest point of the lowest path that was found on which the guest can travel without end in at least one direction, counted from the defect's lowest form (a form is a relaxed local minimum), at a fixed charge and spin. As for diffusion in equilibrium, the path needn't pass through that form, though a guest that starts there has to get out of it first. The guest may take a host atom's site while that atom stays beside it (within 3.3 Å for the lowest form, unless the path has a lower one, and about 4.7 Å on the way, or 0.3 Å more in the larger cell). It leaves out the energy to form the defect, and any trapping at others. That path is r²SCAN's, for travel in all three dimensions. A rough first look in r²SCAN tried the charges +4, +3, +2, +1 and 0. This one was taken as the lowest of those over part of the gap. It needn't be the stable one at a given Fermi level.", "in_every_method": "The structures are r²SCAN's, in fixed supercells on the host's r²SCAN lattice, and the other methods' values are at those. A method shares the doubts of those that it builds on. There is no zero-point, thermal or spin–orbit term, and the two functionals have no added dispersion term. The values are for supercells with no spin polarisation, and a state with opposite moments on two parts of the defect can be lower. A charged cell has a uniform background, and no correction, which would nearly cancel in a barrier.", "check_against_measurements": "Only the two functionals were set against measurements of anything like this defect. The search can miss a lower form or path, which no later method would mend, and a measured barrier can include trapping or be along a harder direction.", "methods": [{"method": "r²SCAN", "program": "dft", "how": "Plane-wave PAW DFT, on the host's r²SCAN lattice, with the supercell fixed and all atoms free. Forms were relaxed from many starts and joined by climbing-image elastic bands, in r²SCAN at 420 eV, in 64 sites with 2×2×2 k-points. The search then went on from its low forms and hops in 128 sites with one mean-value k-point. In all it took 98 relaxations and 60 bands in r²SCAN. r²SCAN's barrier is from single points on the deciding structures, at 520 eV with 2×2×2 k-points. Those runs were made earlier, and aren't among the times below.", "known_error": "It missed 10 loosely measured barriers of interstitials, most in nitrides, by 0.43 eV on average (at worst 1.15 too low).", "barrier_eV": 0.73}, {"method": "HSE06", "program": "dft", "how": "r²SCAN's value, plus the change from r²SCAN to HSE06 in self-consistent single points, in 64 sites at 520 eV with 2×2×2 k-points.", "known_error": "With its own structures it did about as well as r²SCAN on those.", "barrier_eV": 0.67}, {"method": "RPA+ on r²SCAN's orbitals", "program": "dft", "how": "r²SCAN's value, plus the change from r²SCAN to exact exchange with random-phase correlation and a local short-range correction, evaluated once on r²SCAN's orbitals. That is for the whole cell of 64 sites at 500 eV, without the cores' correlation, at the one k-point (½, ½, 0).", "known_error": "It wasn't checked on this sort of defect, and was no nearer than r²SCAN to other guests' measured barriers. Another k-point moved its change by up to 0.24 eV in a test with a small gap, and by 0.03 or less in four others.", "barrier_eV": 0.65, "each_run_with_its_scf": ["37.0 minutes on 32 vCPUs, with 26 GiB", "41.7 minutes on 32 vCPUs, with 26 GiB"]}, {"method": "RPA+ on HSE06's orbitals", "program": "dft", "how": "HSE06's value, plus the change from HSE06 to exact exchange with random-phase correlation and a local short-range correction, evaluated once on HSE06's orbitals. That is for the whole cell of 64 sites at 500 eV, without the cores' correlation, at the one k-point (½, ½, 0).", "known_error": "It wasn't checked on this sort of defect, and was no nearer than r²SCAN to other guests' measured barriers. Other k-points moved its change by up to 0.05 eV in five hops in Si and Ge.", "barrier_eV": 0.66, "each_run_with_its_scf": ["47.7 minutes on 32 vCPUs, with 34 GiB", "45.0 minutes on 32 vCPUs, with 34 GiB"]}, {"method": "CCSD(T) embedded in RPA+", "program": "dft", "how": "The value in RPA+ on HSE06's orbitals, plus the change when coupled cluster with singles, doubles and perturbative triples replaces it for a region around the defect, in the same cell and at the same k-point. It keeps about 8 to 11 virtual natural orbitals for each occupied one, with an MP2 correction for more. The rest of the crystal stays in RPA+.", "known_error": "It wasn't checked on this sort of defect, and was no nearer than r²SCAN to other guests' measured barriers. A larger region or more virtual orbitals moved it by up to 0.03 eV in five simple closed-shell hops.", "why_null": "It wasn't run, since a region of whole shells, with all the nearest neighbours of the atoms that change, would have over about 48 occupied orbitals, the limit that was set for these machines' memory.", "barrier_eV": null}], "structures": {"about": "r²SCAN's places in the smaller cell, in Å, of the atoms near the change, at the minimum and then at the saddle, where like atoms are paired by nearness. The saddle needn't lie beside the minimum, so the arrows needn't show a single hop, and an atom's periodic image may be nearer to the guest than the place that is shown.", "unit_cell_ang": [[5.666, 0.0, 0.0], [0.0, 5.666, 0.0], [0.0, 0.0, 5.666]], "supercell_ang": [[0.0, -11.332, 0.0], [-11.332, 0.0, 0.0], [0.0, 0.0, -11.332]], "atoms": ["Hf 0.00 0.00 0.00 → -0.86 0.53 0.56", "Se -1.34 1.74 -1.35 → -1.45 1.84 -1.54", "Se -1.34 -1.36 1.74 → -1.46 -1.57 1.87", "Se 1.75 -1.36 -1.35 → 1.63 -1.26 -1.23", "Zn -1.48 -1.56 -1.52 → -0.95 -1.32 -1.29", "Se 1.57 1.50 1.54 → 1.44 1.45 1.48", "Se -4.07 1.55 1.58 → -3.85 1.46 1.48", "Zn -2.74 0.19 3.10 → -2.72 0.08 3.24", "Zn -2.75 3.08 0.22 → -2.72 3.21 0.11"]}, "run_times": ["r²SCAN single point, in the DFT code, 2 runs (65 atoms): 34 to 35 s each on 16 vCPUs (AMD EPYC).", "HSE06 single point, in the DFT code, 2 runs (65 atoms): 225 to 248 s each on 16 vCPUs (AMD EPYC).", "RPA+ single point on r²SCAN's orbitals, in the DFT code, 2 runs (65 atoms): 2,220 to 2,502 s each on 32 vCPUs (AMD EPYC).", "RPA+ single point on HSE06's orbitals, in the DFT code, 2 runs (65 atoms): 2,699 to 2,863 s each on 32 vCPUs (AMD EPYC)."]}